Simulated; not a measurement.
{"formula": "Sc2ZrP", "space_group": "Cmcm", "property": "orbital make-up of the electronic states", "method": {"name": "r²SCAN, with Löwdin's projections of the states", "program": "our DFT code", "known_error": "In our tests on 61 crystals, our DFT code and VASP agreed within 0.05 eV on a centre and 1 point on a share nine times in ten, but another choice of orbitals often changes a share by 10 to 60% of itself, and typically moves a centre by 0.1 eV, or by 0.3 for an early metal's d and 0.7 for a metal's p."}, "notes": ["Our DFT code projects the states on free atoms' orbitals, made orthogonal by Löwdin's method, and our own script averages over energy, so counts and shares are approximate.", "A shell's centre is the mean energy of the middle 80% of its filled states, over all its element's atoms, and its marks are the means around their 10% and 90% points. Its count includes its share of the bonds, so a formally empty shell has one too.", "Energies are from the Fermi level, and states are counted down to −17 eV. A shell may have gaps between its marks, so its centre is a mean and needn't be a level. Weight in a distant band can pull a mark far out, and the centre too.", "Densities of states are of both spins, and are converged to about 5%, except beside narrow peaks and in dips. Those at the Fermi level are averaged over about 0.1 eV, so beside a steep edge they take in its tail.", "The rest of the states lies in shells that aren't named, such as most elements' outer s, or in no orbital, as between the atoms. Most metals' empty p shells aren't projected on, so their neighbours' counts and shares take in part of that weight.", "The d shell of Sc is wide enough to take in part of the neighbours' states, so its weight in the filled states and at the Fermi level can be too high."], "caution": "The crystal's structure or ground state is in some doubt; see the notes after the results.", "values": {"filled_shells": {"Sc 3d": {"electrons_per_atom": 1.9, "centre_eV": -1.44, "lower_mark_eV": -5.0, "upper_mark_eV": -0.2}, "Zr 4d": {"electrons_per_atom": 3.2, "centre_eV": -1.34, "lower_mark_eV": -4.4, "upper_mark_eV": -0.4}, "P 3p": {"electrons_per_atom": 4.0, "centre_eV": -3.8, "lower_mark_eV": -4.9, "upper_mark_eV": -2.0}}, "states_at_the_fermi_level_per_eV_per_atom": 0.55, "mean_states_per_eV_per_atom_in_ranges_from_the_fermi_level": {"−1.5 to 0 eV": 0.96, "−0.3 to 0 eV": 0.72, "0 to 0.3 eV": 0.63, "0 to 1.5 eV": 0.82}, "shares_at_the_fermi_level_percent": {"Sc 3d": 62, "Zr 4d": 19, "P 3p": 3, "the rest": 16}, "states_at_the_fermi_level_per_eV_per_atom_of_its_element": {"Sc 3d": 0.68, "Zr 4d": 0.41, "P 3p": 0.068}}, "structure": {"cell": {"a": 3.643, "b": 10.575, "c": 8.324}, "sites": [["Sc", "8f", 0, 0.1408, 0.048], ["Zr", "4c", 0, 0.4356, 0.25], ["P", "4c", 0, 0.7416, 0.25]], "relaxed_in": "r²SCAN", "starting_structure": "a calculated one from the Alexandria database"}, "ground_state": {"method": "r²SCAN", "program": "our DFT code", "energy_above_hull_meV_per_atom": 17, "magnetic_order": "antiferromagnetic"}, "notes_on_the_results": {"notes": ["Within 1.5 eV of the Fermi level the density of states, per eV and atom and averaged over about 0.1 eV, is highest (1.50) at −0.60 eV. It stays above half of that from −1.08 to −0.18 eV. Within 1.5 eV of the Fermi level it is lowest (0.51) at +0.05 eV.", "The remaining notes are on the crystal's structure and ground state.", "Only some starts reach its moments, and DFT often gives such a metal moments that the real one lacks, so this one's may not be real."]}, "run_times": {"this_property": ["Our DFT code, r²SCAN single point with density of states (16 atoms, 175 k-points, 1,040-point k-mesh for the density of states, spin-polarised): 3.6 min on 16 vCPUs (AMD EPYC)."]}}